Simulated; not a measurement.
{"formula": "Sr2CuF6", "space_group": "I4/mmm", "property": "effective masses", "method": {"name": "r²SCAN without spin–orbit coupling or phonons, as the bare bands' conductivity masses, averaged over each edge's carriers at 300 K", "program": "The DFT code and BoltzTraP2 26.3.1"}, "notes": ["A carrier's mass is the harmonic mean over directions.", "The distance to the next band is the least at one k-point, among the states within 0.1 eV of the edge.", "The masses are averaged over magnetic domains.", "The moments are held in their order, which a real crystal may have lost at 300 K. Another order, even of nearly the same energy, can halve or double a heavy mass.", "Values are capped at 50 mₑ. A heavier mass is only rough, and the interpolation's noise can make it far too light.", "The remaining notes are on the crystal's structure and ground state.", "r²SCAN can choose the wrong magnetic order, or give one to a crystal that really has none."], "caution": "Some of these results are doubtful; see the notes after them.", "structure": {"cell": {"a": 4.068, "c": 14.554}, "sites": [["Sr", "4e", 0, 0, 0.3452], ["Cu", "2a", 0, 0, 0], ["F", "4c", 0, 0.5, 0], ["F", "4d", 0, 0.5, 0.25], ["F", "4e", 0, 0, 0.1271]], "relaxed_in": "r²SCAN", "starting_structure": "a calculated one from the Open Quantum Materials Database"}, "values": {"electron_mass_mₑ": 5.8, "electron_masses_by_direction_mₑ": {"in the ab plane": 3.9, "along c": "over 50"}, "electron_density_of_states_mass_mₑ": 7.3, "effective_density_of_conduction_states_at_300_K_per_cm3": 5e+20, "distance_to_the_next_conduction_band_of_its_spin_eV": 3.07, "hole_mass_mₑ": 1.6, "hole_masses_by_direction_mₑ": {"in the ab plane": 1.1, "along c": "over 50"}, "hole_density_of_states_mass_mₑ": 3.4, "effective_density_of_valence_states_at_300_K_per_cm3": 1.6e+20, "distance_to_the_next_valence_band_of_its_spin_eV": 0.93}, "ground_state": {"method": "r²SCAN", "program": "dft", "energy_above_hull_meV_per_atom": 79, "magnetic_order": "antiferromagnetic", "kind_of_order_is_decided_in_this_method": false}, "notes_on_the_results": {"notes": ["Electrons: 3.90 mₑ in the ab plane and 1200 along c, with a harmonic mean of 5.84. Their density-of-states mass, with all bands and valleys, is 7.33 mₑ. At the edge's own wavevector, the next band of its spin lies 4.32 eV higher. Among the states within 0.1 eV of the edge, that vertical distance falls to about 3.07 eV.", "Holes: 1.09 mₑ in the ab plane and over 100000 along c, with a harmonic mean of 1.64. Their density-of-states mass, with all bands and valleys, is 3.44 mₑ. At the edge's own wavevector, the next band of its spin lies 1.08 eV lower. Among the states within 0.1 eV of the edge, that vertical distance falls to about 0.93 eV.", "The gap of these bands, 0.55 eV, is well under HSE06's, 3.66, but HSE06 can overstate the gaps of such compounds, so either may be the nearer.", "The magnetic cell is twice as large as the crystal's primitive cell. That folds the bands, so the next band can be the same one, brought from another wavevector.", "The remaining notes are on the crystal's structure and ground state.", "Another structure of this formula, a measured one (COD 1534087) in space group Cmce, lies 77 meV per atom below the crystal.", "Without a U, the gap in r²SCAN of a compound with moments on an open d shell can be several times too narrow."], "on_the_method": {"known_error": "We have no test on magnets or on bands as narrow as its electrons', whose masses depend strongly on the functional, and whose real carriers often hop as small polarons."}}, "run_times": {"this_property": ["r²SCAN single point with band energies, 6 runs (18 atoms, 400 k-points, spin-polarised): from 18 s (bands at 64 k-points) to 70 s (bands at 320 k-points) on 16 vCPUs, summing to 3.8 min.", "BoltzTraP2, band interpolation and Boltzmann transport (18 atoms, 4 bands, 566 irreducible k-points): 5 s on 4 vCPUs (Intel Xeon).", "Together these used 60 vCPU-minutes."]}}